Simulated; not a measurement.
{"formula": "Y3AsO6", "space_group": "Cmc2_1", "property": "Bader charges", "method": {"name": "r²SCAN, with Bader's analysis of the density", "program": "our DFT code", "known_error": "In our tests on over 100 crystals, our DFT code's and VASP's mean charges of an element differed by 0.01 e in the median, and by about 0.3 e at most, in perchlorates, where our DFT code's match a calculation with all the electrons."}, "notes": ["Sites are numbered by element in the order of the structure's list, and are given only where an element's atoms differ by 0.05 e or more.", "A Bader charge is not an oxidation state: in a salt it's usually smaller, and in an alloy it also counts how the atoms share the space.", "Our own script averages the atoms' charges, and gives any maximum of the density on a bond between two like atoms of a non-metal or metalloid to those atoms.", "The remaining notes are on the crystal's structure and ground state.", "The gap in r²SCAN is typically 20 to 30% too narrow, by our tests."], "structure": {"cell": {"a": 8.775, "b": 11.015, "c": 5.864}, "sites": [["Y", "4a", 0, 0.0973, 0], ["Y", "8b", 0.1952, 0.3924, 0.0406], ["As", "4a", 0, 0.3243, 0.5922], ["O", "4a", 0, 0.279, 0.1281], ["O", "4a", 0, 0.4611, 0.7704], ["O", "8b", 0.1536, 0.2447, 0.7266], ["O", "8b", 0.1637, 0.0133, 0.2692]], "relaxed_in": "r²SCAN", "starting_structure": "a calculated one from the Alexandria database"}, "values": {"mean_charges_e": {"Y": 2.24, "As": 1.7, "O": -1.4}, "charges_of_unlike_sites_e": {"O1": -1.41, "O2": -1.37, "O3": -1.35, "O4": -1.46}, "mean_basin_volumes_Å3": {"Y": 12.8, "As": 15.4, "O": 14.6}}, "ground_state": {"method": "r²SCAN", "program": "our DFT code", "energy_above_hull_meV_per_atom": 72, "magnetic_order": "none"}, "run_times": {"this_property": ["Our DFT code, r²SCAN single point with Bader charges (20 atoms, 160 k-points): 27 s on 4 vCPUs (AMD EPYC)."]}}